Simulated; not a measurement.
{"formula": "RuSbTe", "space_group": "P2_1", "property": "orbital make-up of the electronic states", "method": {"name": "r²SCAN, with Löwdin's projections of the states", "program": "our DFT code", "known_error": "In our tests on 61 crystals, our DFT code and VASP agreed within 0.05 eV on a centre and 1 point on a share nine times in ten, but another choice of orbitals often changes a share by 10 to 60% of itself, and typically moves a centre by 0.1 eV, or by 0.3 for an early metal's d and 0.7 for a metal's p."}, "notes": ["Our DFT code projects the states on free atoms' orbitals, made orthogonal by Löwdin's method, and our own script averages over energy, so counts and shares are approximate.", "A shell's centre is the mean energy of the middle 80% of its filled states, over all its element's atoms, and its marks are the means around their 10% and 90% points. Its count includes its share of the bonds, so a formally empty shell has one too.", "Energies are from the valence-band top, and states are counted down to −12 eV, or −17 for Sb 5s, Sb 5p, Te 5s and Te 5p. A shell may have gaps between its marks, so its centre is a mean and needn't be a level. Weight in a distant band can pull a mark far out, and the centre too.", "The shares of the highest filled and the lowest empty state are means over any states that are degenerate with them. Those within 0.3 eV can differ, since a flatter band nearby can outweigh that state.", "The rest of the states lies in shells that aren't named, such as most elements' outer s, or in no orbital, as between the atoms. Most metals' empty p shells aren't projected on, so their neighbours' counts and shares take in part of that weight.", "These states are calculated without spin–orbit coupling, which would split Sb 5p and Te 5p."], "caution": "The crystal's structure or ground state is in some doubt; see the notes after the results.", "values": {"filled_shells": {"Ru 4d": {"electrons_per_atom": 7.5, "centre_eV": -2.09, "lower_mark_eV": -4.7, "upper_mark_eV": -0.7}, "Sb 5s": {"electrons_per_atom": 1.7, "centre_eV": -9.12, "lower_mark_eV": -11.0, "upper_mark_eV": -5.3}, "Sb 5p": {"electrons_per_atom": 3.2, "centre_eV": -2.95, "lower_mark_eV": -6.4, "upper_mark_eV": -0.8}, "Te 5s": {"electrons_per_atom": 1.7, "centre_eV": -11.75, "lower_mark_eV": -12.9, "upper_mark_eV": -7.2}, "Te 5p": {"electrons_per_atom": 4.0, "centre_eV": -3.58, "lower_mark_eV": -6.1, "upper_mark_eV": -1.0}}, "shares_within_0.3_eV_of_the_valence_band_top_percent": {"Ru 4d": 55, "Sb 5p": 20, "Te 5p": 20, "Sb 5s": 1, "Te 5s": 1, "the rest": 4}, "shares_within_0.3_eV_of_the_conduction_band_bottom_percent": {"Ru 4d": 57, "Te 5p": 20, "Sb 5p": 12, "Te 5s": 4, "Sb 5s": 4, "the rest": 3}, "shares_of_the_highest_filled_state_percent": {"Ru 4d": 51, "Te 5p": 23, "Sb 5p": 20, "Te 5s": 1, "Sb 5s": 1, "the rest": 5}, "shares_of_the_lowest_empty_state_percent": {"Ru 4d": 66, "Sb 5s": 12, "Te 5s": 9, "Sb 5p": 6, "Te 5p": 5, "the rest": 2}}, "structure": {"cell": {"a": 6.656, "b": 6.569, "c": 6.74, "beta": 114.35}, "sites": [["Ru", "2a", 0.223, 0, 0.4596], ["Ru", "2a", 0.2279, 0.5, 0.9573], ["Sb", "2a", 0.1496, 0.8532, 0.0784], ["Sb", "2a", 0.3554, 0.3592, 0.3706], ["Te", "2a", 0.1552, 0.6339, 0.5729], ["Te", "2a", 0.352, 0.1285, 0.8739]], "relaxed_in": "r²SCAN", "starting_structure": "a calculated one from the Alexandria database"}, "ground_state": {"method": "r²SCAN", "program": "our DFT code", "energy_above_hull_meV_per_atom": 11, "magnetic_order": "none"}, "notes_on_the_results": {"notes": ["The remaining notes are on the crystal's structure and ground state.", "The crystal lies 11 meV per atom above another structure of this formula, one from our own calculations in space group P2_1/c.", "Without spin–orbit coupling, a narrow gap in r²SCAN of a compound of Sb, Te, Hg or Tl can be too wide as well as too narrow."]}, "run_times": {"this_property": ["Our DFT code, r²SCAN single point with density of states (12 atoms, 5×5×5 k-mesh, 9×9×9 k-mesh for the density of states): 87 s on 16 vCPUs (AMD EPYC)."]}}